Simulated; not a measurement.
{"formula": "KBiZnSe3", "space_group": "P2_1/m", "property": "Bader charges", "method": {"name": "r²SCAN+rVV10, with Bader's analysis of the density", "program": "our DFT code", "known_error": "In our tests on over 100 crystals, our DFT code's and VASP's mean charges of an element differed by 0.01 e in the median, and by about 0.3 e at most, in perchlorates, where our DFT code's match a calculation with all the electrons."}, "notes": ["Sites are numbered by element in the order of the structure's list, and are given only where an element's atoms differ by 0.05 e or more.", "A Bader charge is not an oxidation state: in a salt it's usually smaller, and in an alloy it also counts how the atoms share the space.", "Our own script averages the atoms' charges, and gives any maximum of the density on a bond between two like atoms of a non-metal or metalloid to those atoms.", "The values leave out spin–orbit coupling.", "The remaining notes are on the crystal's structure and ground state.", "Without spin–orbit coupling, the gap in r²SCAN+rVV10 of a compound of Pb, Bi or Po can be far wider than the real one, as it is in PbTe and Bi₂Te₃.", "With spin–orbit coupling a gap in r²SCAN+rVV10 is usually too narrow, so it needn't be nearer the real one than the gap without."], "structure": {"cell": {"a": 9.21, "b": 4.141, "c": 9.512, "beta": 104.41}, "sites": [["K", "2e", 0.1877, 0.25, 0.2329], ["Bi", "2e", 0.6635, 0.25, 0.1349], ["Zn", "2e", 0.0844, 0.25, 0.6057], ["Se", "2e", 0.1138, 0.25, 0.8674], ["Se", "2e", 0.5584, 0.25, 0.8365], ["Se", "2e", 0.8081, 0.25, 0.4801]], "relaxed_in": "r²SCAN+rVV10", "starting_structure": "a calculated one from the Alexandria database"}, "values": {"mean_charges_e": {"K": 0.82, "Bi": 1.18, "Zn": 0.77, "Se": -0.92}, "charges_of_unlike_sites_e": {"Se1": -0.93, "Se2": -0.89, "Se3": -0.95}, "mean_basin_volumes_Å3": {"K": 21.5, "Bi": 23.6, "Zn": 14.2, "Se": 36.4}}, "ground_state": {"method": "r²SCAN+rVV10", "program": "our DFT code", "energy_above_hull_meV_per_atom": 39, "magnetic_order": "none"}, "notes_on_the_results": {"notes": ["The basins leave out 4% of the cell, where the density is under 0.001 electrons per bohr³."]}, "run_times": {"this_property": ["Our DFT code, r²SCAN+rVV10 single point with Bader charges (12 atoms, 120 k-points): 20 s on 16 vCPUs (Intel Xeon)."]}}